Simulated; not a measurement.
{"formula": "LiNiPO4", "space_group": "Pnma", "property": "the optical frequencies, with the atoms that move in each", "method": {"name": "lattice dynamics at Γ, starting from the crystal as relaxed in revPBE+D3", "program": "our DFT code", "run_in": "revPBE+D3", "as_run": ["Our DFT code calculated the vibrations at Γ by perturbation theory in revPBE+D3, for the relaxed crystal, in its magnetic order."], "in_general": "The harmonic frequencies at the zone centre of the primitive cell are calculated in the ground state's own method and magnetic order, for a metal or an insulator. They leave out the longitudinal shift, anharmonicity and the rest of the zone, so they can't show that a crystal is stable. Against 15 or more crystals' measurements, r²SCAN's and HSE06's highest frequency was typically 2 or 3% off, more if soft. Our DFT code gives the force constants, or VASP the forces on displaced atoms, from which our own scripts take them. The scripts impose the crystal's symmetry and the acoustic sum rule, and find the modes."}, "notes": ["Our DFT code calculated the vibrations at Γ by perturbation theory in revPBE+D3, for the relaxed crystal, in its magnetic order."], "caution": "Some of these results are doubtful; see the notes after them.", "values": {"lowest_optical_vibration_at_Γ_in_cm⁻¹": 112, "highest_vibration_at_Γ_without_the_longitudinal_shift_in_cm⁻¹": 1084}, "structure": {"cell": {"a": 10.023, "b": 5.853, "c": 4.682}, "sites": [["Li", "4a", 0, 0, 0], ["Ni", "4c", 0.2256, 0.25, 0.485], ["P", "4c", 0.4072, 0.25, 0.9177], ["O", "4c", 0.0511, 0.25, 0.7078], ["O", "4c", 0.4043, 0.25, 0.245], ["O", "8d", 0.1653, 0.5395, 0.2747]], "relaxed_in": "revPBE+D3", "starting_structure": "a measured one from the Crystallography Open Database"}, "notes_on_the_results": {"notes": ["Optical vibrations at Γ in cm⁻¹, each with the element that has the largest share of its kinetic energy: 112 (56% Ni), 118 (62% Ni), 122 (44% O), 154 (54% O), 164 (72% Ni), 168 (65% Ni), 179 (46% O), 179 (45% O), 184 (71% O), 188 (84% Ni), 189 (52% Li), 193 (62% Ni), 195 (91% Ni), 197 (86% O), 212 (43% O), 212 (45% Li), 227 (34% Li), 232 (46% O), 244 (57% O), 251 (32% Ni), 252 (56% O), 254 (48% O), 255 (63% O), 259 (56% O), 262 (65% Li), 267 (78% Li), 267 (39% Li), 277 (41% O), 290 (42% Li), 294 (54% Ni), 297 (93% O), 300 (49% Li), 306 (51% Li), 312 (95% O), 314 (90% O), 318 (80% O), 324 (71% O), 341 (88% O), 348 (92% O), 350 (69% Li), 364 (59% Li), 405 (97% O), 425 (96% O), 434 (99% O), 442 (95% O), 443 (95% O), 448 (98% O), 457 (77% Li), 457 (77% Li), 479 (97% O), 493 (83% O), 503 (52% Li), 510 (59% O), 513 (56% O), 514 (73% Li), 536 (55% O), 538 (79% O), 540 (72% O), 552 (83% O), 553 (83% O), 554 (79% O), 603 (77% O), 603 (63% O), 614 (79% O), 615 (67% O), 884 (97% O), 886 (98% O), 889 (97% O), 890 (97% O), 896 (60% O), 903 (58% O), 909 (58% O), 916 (57% O), 961 (60% O), 967 (59% O), 973 (61% O), 1034 (57% O), 1039 (58% O), 1052 (58% O), 1060 (55% O), 1084 (56% O). In a polar crystal these are the transverse frequencies.", "Each element's frequency in cm⁻¹, if one of its atoms moved in every primitive cell, all in step, with the other atoms held, as a root mean square over sites and directions: Li 369, Ni 222, P 700 and O 570. The root mean square of all the frequencies at Γ, with the three acoustic ones as zero, is 531 cm⁻¹."], "on_the_method": {"caveats": ["D3's coefficients change steeply with this crystal's size, which may have given it a false cell, energy, modulus or magnetic order."]}}, "run_times": {"this_calculation": ["Our DFT code, revPBE+D3 DFPT Γ-point phonons with their ground state (28 atoms, 60 k-points, spin-polarised): 7.9 min on 16 vCPUs (AMD EPYC)."]}}